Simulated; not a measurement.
{"series": "surface segregation, as the dopant changes (its sublattice: cation sites; crystal: AlN; face: (000-1); cover: H; with one top atom in four uncovered)", "what_changes": "the dopant", "about": "These values are gathered from the members' own records, and the series may have further members that aren't given here. A pair of members is compared in the methods that have both. The methods disagree on it if two put it in opposite orders, each by more than any stated margin, and it's otherwise too close to tell if one is within that margin. Signs are counted likewise. A percentage is null where the mean size is within the margin. Agreement between methods doesn't show that they're right.", "quantities": [{"quantity": "the segregation energy from a deep layer to the lowest site in the outermost layer of the atoms that it replaces, with any cover left in place, in eV", "methods_and_checks": ["Plane-wave PAW DFT on slabs in the DFT code, with no zero-point terms. The structures were relaxed with r²SCAN+rVV10, and any other method is a single point on those. This sort of step missed our check against measurements. Against 6 measured segregation enthalpies on Si(001) and Ge(001), r²SCAN+rVV10 was off by 0.29 eV on average (53% of their mean size), and too low in 4. On the same structures the error was 0.30 eV (53%) in HSE06-D3(BJ), 0.26 eV (47%) in rev-vdW-DF2, 0.28 eV (51%) in RPBE. Of 9 differences over 0.3 eV between those cases, r²SCAN+rVV10 had the right sign in 8, and was off by 0.39 eV (72%) on average. The references are all one laboratory's, from growth that may not have reached equilibrium, and no compound was checked. RPBE has no dispersion term, so can put a state that dispersion binds, as it does a large adsorbed molecule, far too high. The methods' agreement is therefore also counted without it. "], "members": [{"member": "B", "r²SCAN+rVV10": -0.9, "HSE06-D3(BJ)": -0.98, "rev-vdW-DF2": -0.86, "RPBE": -0.86, "ωB97M-V": -0.91}, {"member": "Ga", "r²SCAN+rVV10": -0.06, "HSE06-D3(BJ)": -0.09, "rev-vdW-DF2": -0.07, "RPBE": -0.08, "ωB97M-V": -0.07}, {"member": "In", "r²SCAN+rVV10": -0.19, "HSE06-D3(BJ)": -0.21, "rev-vdW-DF2": -0.2, "RPBE": -0.22, "ωB97M-V": -0.2}], "agreement": {"margin": 0.03, "all methods but RPBE": {"on_each_member's_sign": {"agree": 3, "disagree": 0}, "on_each_pair's_order": {"agree": 3, "disagree": 0}}, "all methods": {"on_each_member's_sign": {"agree": 3, "disagree": 0}, "on_each_pair's_order": {"agree": 3, "disagree": 0}}, "HSE06-D3(BJ) against r²SCAN+rVV10": {"on_each_member's_sign": {"agree": 3, "disagree": 0}, "on_each_pair's_order": {"agree": 3, "disagree": 0}, "mean_difference": -0.0433, "mean_absolute_difference_as_percent_of_the_mean_size": 11.3, "mean_absolute_difference_in_changes_between_members_as_percent_of_their_mean_size": 7.1}, "rev-vdW-DF2 against r²SCAN+rVV10": {"on_each_member's_sign": {"agree": 3, "disagree": 0}, "on_each_pair's_order": {"agree": 3, "disagree": 0}, "mean_difference": 0.00667, "mean_absolute_difference_as_percent_of_the_mean_size": 5.2, "mean_absolute_difference_in_changes_between_members_as_percent_of_their_mean_size": 6.0}, "ωB97M-V against r²SCAN+rVV10": {"on_each_member's_sign": {"agree": 3, "disagree": 0}, "on_each_pair's_order": {"agree": 3, "disagree": 0}, "mean_difference": -0.01, "mean_absolute_difference_as_percent_of_the_mean_size": 2.6, "mean_absolute_difference_in_changes_between_members_as_percent_of_their_mean_size": 0.0}, "RPBE against r²SCAN+rVV10": {"on_each_member's_sign": {"agree": 3, "disagree": 0}, "on_each_pair's_order": {"agree": 3, "disagree": 0}, "mean_difference": -0.00333, "mean_absolute_difference_as_percent_of_the_mean_size": 7.8, "mean_absolute_difference_in_changes_between_members_as_percent_of_their_mean_size": 8.3}}}, {"quantity": "the segregation energy from a deep layer to the lowest site in the second outermost layer of the atoms that it replaces, with any cover left in place, in eV", "methods_and_checks": ["Plane-wave PAW DFT on slabs in the DFT code, with no zero-point terms. The structures were relaxed with r²SCAN+rVV10, and any other method is a single point on those. This sort of step missed our check against measurements. Against 6 measured segregation enthalpies on Si(001) and Ge(001), r²SCAN+rVV10 was off by 0.29 eV on average (53% of their mean size), and too low in 4. On the same structures the error was 0.30 eV (53%) in HSE06-D3(BJ), 0.26 eV (47%) in rev-vdW-DF2, 0.28 eV (51%) in RPBE. Of 9 differences over 0.3 eV between those cases, r²SCAN+rVV10 had the right sign in 8, and was off by 0.39 eV (72%) on average. The references are all one laboratory's, from growth that may not have reached equilibrium, and no compound was checked. RPBE has no dispersion term, so can put a state that dispersion binds, as it does a large adsorbed molecule, far too high. The methods' agreement is therefore also counted without it. "], "members": [{"member": "B", "r²SCAN+rVV10": -0.07, "HSE06-D3(BJ)": -0.09, "rev-vdW-DF2": -0.06, "RPBE": -0.06, "ωB97M-V": -0.07}, {"member": "Ga", "r²SCAN+rVV10": -0.01, "HSE06-D3(BJ)": -0.01, "rev-vdW-DF2": -0.01, "RPBE": -0.01, "ωB97M-V": -0.01}, {"member": "In", "r²SCAN+rVV10": -0.14, "HSE06-D3(BJ)": -0.13, "rev-vdW-DF2": -0.13, "RPBE": -0.12, "ωB97M-V": -0.14}], "agreement": {"margin": 0.03, "all methods but RPBE": {"on_each_member's_sign": {"agree": 2, "disagree": 0, "too_close_to_tell": 1}, "on_each_pair's_order": {"agree": 3, "disagree": 0}}, "all methods": {"on_each_member's_sign": {"agree": 2, "disagree": 0, "too_close_to_tell": 1}, "on_each_pair's_order": {"agree": 3, "disagree": 0}}, "HSE06-D3(BJ) against r²SCAN+rVV10": {"on_each_member's_sign": {"agree": 2, "disagree": 0, "too_close_to_tell": 1}, "on_each_pair's_order": {"agree": 3, "disagree": 0}, "mean_difference": -0.00333, "mean_absolute_difference_as_percent_of_the_mean_size": 13.6, "mean_absolute_difference_in_changes_between_members_as_percent_of_their_mean_size": 23.1}, "rev-vdW-DF2 against r²SCAN+rVV10": {"on_each_member's_sign": {"agree": 2, "disagree": 0, "too_close_to_tell": 1}, "on_each_pair's_order": {"agree": 3, "disagree": 0}, "mean_difference": 0.00667, "mean_absolute_difference_as_percent_of_the_mean_size": 9.1, "mean_absolute_difference_in_changes_between_members_as_percent_of_their_mean_size": 7.7}, "ωB97M-V against r²SCAN+rVV10": {"on_each_member's_sign": {"agree": 2, "disagree": 0, "too_close_to_tell": 1}, "on_each_pair's_order": {"agree": 3, "disagree": 0}, "mean_difference": 0.0, "mean_absolute_difference_as_percent_of_the_mean_size": 0.0, "mean_absolute_difference_in_changes_between_members_as_percent_of_their_mean_size": 0.0}, "RPBE against r²SCAN+rVV10": {"on_each_member's_sign": {"agree": 2, "disagree": 0, "too_close_to_tell": 1}, "on_each_pair's_order": {"agree": 3, "disagree": 0}, "mean_difference": 0.01, "mean_absolute_difference_as_percent_of_the_mean_size": 13.6, "mean_absolute_difference_in_changes_between_members_as_percent_of_their_mean_size": 15.4}}}]}